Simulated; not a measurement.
{"formula": "SrFe2(SO3)4", "space_group": "P2/m", "property": "effective masses", "method": {"name": "r²SCAN+U without spin–orbit coupling or phonons, as the bare bands' conductivity masses, averaged over each edge's carriers at 300 K", "program": "The DFT code and BoltzTraP2 26.3.1"}, "notes": ["A carrier's mass is the harmonic mean over directions.", "The distance to the next band is the least at one k-point, among the states within 0.1 eV of the edge.", "The masses are averaged over magnetic domains.", "The moments are held in their order, which a real crystal may have lost at 300 K. Another order, even of nearly the same energy, can halve or double a heavy mass.", "Values are capped at 50 mₑ. A heavier mass is only rough, and the interpolation's noise can make it far too light.", "These masses can depend strongly on the U, and with the same U two codes differed by a quarter in one of our tests. Real carriers in such a crystal may hop as small polarons, which are left out.", "The remaining notes are on the crystal's structure and ground state.", "In our tests on oxides, the gap in r²SCAN with a U missed measured ones by 0.5 eV on average, and was about as often too wide as too narrow.", "r²SCAN+U can choose the wrong magnetic order, or give one to a crystal that really has none."], "caution": "Some of these results are doubtful; see the notes after them.", "structure": {"cell": {"a": 7.029, "b": 5.217, "c": 7.137, "beta": 91.8}, "sites": [["Sr", "1a", 0, 0, 0], ["Fe", "1c", 0, 0, 0.5], ["Fe", "1e", 0.5, 0.5, 0], ["S", "2m", 0.3942, 0, 0.7779], ["S", "2n", 0.2012, 0.5, 0.3702], ["O", "2m", 0.2664, 0, 0.6024], ["O", "2n", 0.3671, 0.5, 0.2411], ["O", "4o", 0.077, 0.2665, 0.3049], ["O", "4o", 0.3193, 0.2274, 0.8967]], "relaxed_in": "r²SCAN+U (U = 2.5 eV on Fe)", "starting_structure": "a calculated one from the Open Quantum Materials Database"}, "values": {"electron_mass_mₑ": "over 50", "electron_masses_by_direction_mₑ": {"at 16° from [101]": 45, "at 15° from [10−1]": "over 50", "along b": "over 50"}, "electron_density_of_states_mass_mₑ": 14, "effective_density_of_conduction_states_at_300_K_per_cm3": 1.4e+21, "distance_to_the_next_conduction_band_of_its_spin_eV": 0.05, "hole_mass_mₑ": 5.5, "hole_masses_by_direction_mₑ": {"at 6° from [10−1]": 3.0, "at 5° from [101]": 6.6, "along b": 17}, "hole_density_of_states_mass_mₑ": 5.1, "effective_density_of_valence_states_at_300_K_per_cm3": 2.9e+20, "distance_to_the_next_valence_band_of_its_spin_eV": 0.0}, "ground_state": {"method": "r²SCAN+U", "program": "dft", "energy_above_hull_meV_per_atom": 158, "magnetic_order": "antiferromagnetic"}, "notes_on_the_results": {"notes": ["Electrons: 45.4 mₑ at 16° from [101], 62 at 15° from [10−1] and 91 along b, with a harmonic mean of 61. Their density-of-states mass, with all bands and valleys, is 14.4 mₑ. At the edge's own wavevector, the next band of its spin lies 0.12 eV higher. Among the states within 0.1 eV of the edge, that vertical distance falls to about 0.05 eV.", "The magnetic cell is twice as large as the crystal's primitive cell. That folds the bands, so the next band can be the same one, brought from another wavevector."], "on_the_method": {"known_error": "We have no test on magnets or on bands as narrow as its electrons' and holes', whose masses depend strongly on the functional and the U, and whose real carriers often hop as small polarons."}}, "run_times": {"this_property": ["r²SCAN+U single point with band energies, 5 runs (38 atoms, 84 k-points, spin-polarised): from 75 s (bands at 50 k-points) to 4.0 min (bands at 320 k-points) on 16 vCPUs (AMD EPYC), summing to 13 min.", "BoltzTraP2, band interpolation and Boltzmann transport (38 atoms, 24 bands, 574 irreducible k-points): 9 s on 4 vCPUs (AMD EPYC).", "Together these used 3.5 vCPU-hours."]}}